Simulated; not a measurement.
{"film": "amorphous In–Ga–Zn oxide (In:Ga:Zn = 1:1:4)", "defect": "one H in an oxygen vacancy", "series": "Single H atoms in oxygen vacancies in amorphous In–Ga–Zn oxide (In:Ga:Zn = 1:1:4), from site to site", "method": "Plane-wave PAW DFT in our DFT code, at the one k-point (¼, ¼, ¼) and at the film's own fixed lattice. r²SCAN found the structures, with the middle of a smooth cutoff at 330 eV in the searches and then at 540 eV. HSE06, DD-PBE0 and HISS are single points at those structures, at 510 eV. DD-PBE0 has 1/ε∞ = 0.272 of exact exchange, by the film's calculated ε∞, and HISS is a double range-separated hybrid. An even number of electrons was relaxed without spin, and then tested for a lower magnetic state in r²SCAN, but in the hybrids only at saddles with a narrow gap. \"HSE06, relaxed\" is no single point, but has each structure converged again in HSE06. At each charge DFT relaxed starting structures about the site, and for a full shell that stayed there a learned potential proposed more. The lowest form at the site was taken, which needn't be the lowest in the cell. Where hops were searched, it then settled, step by step, into any lower minimum that it reaches with its electrons kept, either over less than 0.2 eV or, if that minimum is no hop away, by a way no higher than its lowest hop. Values are for the settled form unless they say otherwise. Only forms with the H on metal were searched, and a hydroxyl beside trapped electrons may lie lower. Further electrons count as the defect's if a metal within 4.2 Å of the H has a good share of them, so their trap may be a new bond beside it. Some starts at −1 moved metals or an O by 1 to 3 Å to make room for one, and how fast such a form arises is unknown. The learned potential followed up only the first round of those starts, and only where that gave a new or lower form. A formation energy has the Fermi level at the conduction edge, counts O from ½O₂ and H from ½H₂ at rest, and has Kumagai and Oba's correction for a charge's images. A level (q/q′) is the Fermi level at which those charges tie. Levels are counted from the same method's conduction edge in the perfect cell, with its atoms at rest, so a negative one is in the gap and a positive one in the band. That edge is at Γ, from a 2×2×2 mesh. Electrons that spread over more than a quarter of the atoms are the band's, and give no value. Atoms' shares and charges, lengths and harmonic wavenumbers are r²SCAN's. A free energy adds the ideal gas and three modes for each atom that comes or goes, and no other change in the film's vibrations or edges. To see whether the glass itself had relaxed, each full shell's form was undone, with any missing O put back in the best of up to 25 holes. A form one hop away wasn't, and may include such a gain. It's the end of one of the lowest few hops, and others may end lower. In, Ga and Zn count as bonded to O within 2.65, 2.35 and 2.5 Å, and to H within 2.45, 2.2 and 2.25. A bond to O is broken or made if it passes that by 0.15 Å on both sides. Coordinates are in Å from the O, the vacant site, the H or the middle of two H.", "film's_making": "The film is modelled by 6 cubic, periodic and stoichiometric cells of 156 atoms, with no surface and no hydrogen of their own. A learned potential cooled each from a melt, at 10 K/ps from 1,900 to 700 K, at no pressure. 2 more of this film's cells were dropped for beginning to crystallise. r²SCAN relaxed the cells to zero pressure, though a cube keeps a shear stress of about 1 GPa, and aged them: it put a vacancy (neutral, and +2) or a proton at each O, or a hydride beside each metal atom, relaxed, undid that and relaxed again, and kept any form that was over 0.04 eV lower with no O–O or metal–metal bond. A wider search can still find lower ones. A sputtered or ALD film isn't made so, and its structure may differ.", "known_errors": "At 34 sites r²SCAN's search was repeated with twice the effort and another seed. Of their 60 forms, 49 kept their energy within 0.05 eV. Seven came out lower, by up to 0.4 eV (about 30% of r²SCAN's gap), and four higher, by up to 0.75. Forms in five compositions were relaxed again in cells eight times as large, in r²SCAN at the lower cutoff and with no new search. Some bare vacancies then gave their electrons to the band, and fell by 0.4 to 1.5 eV (30% of r²SCAN's gap or more), so the small cell can hold forms that a film wouldn't. They were all three neutral ones whose filled level lay within 0.3 eV of the conduction edge, three of 13 from there to 0.7, and seven of nine at +1 within 0.6, but none of 13 deeper forms. With electrons kept at the defect, 39 levels moved by 0.05 eV (root mean square; 4% of that gap), and 81 formation energies by 0.06, but 20 others, in which more than five atoms move over 0.5 Å, by 0.18 (15%). At the same structures, 16 r²SCAN levels differed in VASP by 0.04 eV, and 40 formation energies by 0.07 (root mean squares; 3 and 5% of the gap). From each method's conduction edge, 29 levels lay on average 0.57 eV higher in r²SCAN than in the RPA with G₀W₀'s edge, and 0.40 higher in HSE06 (19 and 14% of G₀W₀'s gap). DD-PBE0's and HISS's differed from the RPA's by 2 and 5% of it (root mean squares), though their gaps are 17% wider. Those tests were made before starts that rearrange the film were added at −1. With about twice the starts, that form's energy then stayed within 0.05 eV at 11 of 16 sites, fell at two, by up to 0.7 eV (about half of r²SCAN's gap), and rose at three, by up to 0.5. In cells eight times as large, 20 forms with two electrons trapped beside one H were relaxed again too. Five of the nine whose filled level lay over r²SCAN's conduction edge or within 0.3 eV of it gave them to the band, but none of 11 deeper ones. With their electrons kept, their levels moved by 0.05 eV (root mean square; 3% of r²SCAN's gap). ", "lab_check": "We found no measured thermodynamic level or formation energy of this defect in an amorphous film, so those and their trends with composition are unchecked. In crystalline ZnO, r²SCAN makes H on an O site a shallow donor, as is observed. Five of hydrogen's harmonic wavenumbers in crystalline ZnO and In₂O₃ were 5.3% from measured ones in r²SCAN (root mean square, with the stretches' anharmonicity taken out), which just misses our bar of 5%. This defect's two were 8% low and 5% high. HSE06's gap of amorphous InGaZnO₄ is 21% under measured ones, and DD-PBE0's and HISS's are 8 to 9% over.", "cell": {"atoms": "In12 Ga12 Zn48 O84", "side_Å": 12.43, "film's_density_g/cm³": 5.7}, "site": "cell 2, site 110 (Zn4), an O that was chosen at random, apart from its cell's others", "that_O_in_the_perfect_film": {"its_metals_(and_how_many_O_each_has)": "Zn at 1.94 Å (4 O), Zn at 1.99 Å (4 O), Zn at 2.01 Å (4 O), Zn at 2.02 Å (4 O)", "Bader_charge_e": -1.28, "electron's_potential_energy_over_the_mean_at_O_eV": -0.15, "atoms_within_3.5_Å_xyz": "O 0.00 0.00 0.00; Zn -1.61 0.91 -0.59; Zn 1.94 0.47 0.02; Zn 0.18 -1.94 -0.51; Zn -0.02 -0.38 1.98; O 0.61 -2.25 1.49; O -1.85 -1.13 2.21; O -1.14 2.09 -2.13; O 2.26 2.08 -1.03; O 2.55 0.97 1.78; O -1.51 -2.95 -0.45; O -3.37 -0.03 -0.30"}, "cell's_gap_eV": {"r²SCAN": 1.26, "HSE06": 2.4, "DD-PBE0": 3.3, "HISS": 3.3, "HSE06, relaxed": 2.43}, "calculated_static_permittivity_in_the_correction": 12.2, "charges": [{"charge": "+1", "starting_structures": "28", "hydrogen_is": "H on metal", "hydrogen": [{"nearest_O_Å": 2.799, "its_metals": "Zn at 1.64 Å (3 O), Zn at 1.73 Å (3 O)", "Bader_charge_e": -0.43}], "from_the_chosen_site_Å": 1.36, "film's_change": {"furthest_move": "O by 1.51 Å", "move_over_0.5_Å": "7 O, 10 Zn and 2 In", "bonds_broken": "4 In–O and 8 Zn–O", "bonds_made": "2 In–O, 1 Ga–O and 9 Zn–O"}, "atoms_within_3.5_Å_xyz": "H 0.00 0.00 0.00; Zn -0.20 -0.57 1.52; Zn -1.39 0.13 -1.02; O 1.54 -2.33 -0.22; Zn 2.66 -0.76 -0.51; O -0.59 1.07 -2.59; In -0.91 2.44 1.20; O -2.24 1.80 -0.38; O 1.32 2.22 1.38; O -1.37 0.88 2.51; O -1.22 -2.20 1.64; O -2.83 -1.11 -0.71; O 2.74 0.88 -1.54; O 0.93 -0.64 3.10; Zn 2.48 2.36 -0.24", "H's_wavenumbers_cm⁻¹": [1518, 1025, 567], "formation_energy_eV": {"r²SCAN": 2.67, "HSE06": 2.76, "DD-PBE0": 3.17, "HISS": 3.38, "HSE06, relaxed": 2.79}, "of_which_the_images'_correction_in_r²SCAN_eV": 0.14, "to_add_for_a_free_energy_eV": {"note": "Those two gases can't be in equilibrium together. In H₂, water sets a far lower potential for O, which wasn't calculated."}}, {"charge": "0", "starting_structures": "11, of which 7 gave electrons to the conduction band", "hydrogen_is": "H on metal", "hydrogen": [{"nearest_O_Å": 2.682, "its_metals": "Zn at 1.64 Å (3 O), Zn at 1.73 Å (4 O)", "Bader_charge_e": -0.44}], "trapped_electrons": {"of_the_highest_filled_level": "Zn with 3 O has 31% (and gains 0.45 e), Zn with 4 O has 7% (and gains 0.10 e), Zn with 4 O has 6% (and gains 0.03 e)", "closest_of_those_metals": "Zn–Zn at 2.87 Å, against 3.96 in the perfect film"}, "from_the_chosen_site_Å": 1.16, "film's_change": {"furthest_move": "O by 3.82 Å", "move_over_0.5_Å": "7 O and 7 Zn", "bonds_broken": "2 In–O and 8 Zn–O", "bonds_made": "1 In–O, 1 Ga–O and 8 Zn–O"}, "trapped_electrons'_Kohn–Sham_level_eV": {"r²SCAN": -0.03, "HSE06": -0.52, "DD-PBE0": -1.32, "HISS": -0.97, "HSE06, relaxed": -0.63}, "formation_energy_eV": {"r²SCAN": 4.27, "HSE06": 4.31, "DD-PBE0": 4.38, "HISS": 4.87, "HSE06, relaxed": 4.3}}, {"charge": "−1", "starting_structures": "67, of which 31 gave electrons to the conduction band, 4 trapped their charge elsewhere in the film and 2 went to another place or bonding", "hydrogen_is": "H on metal", "hydrogen": [{"nearest_O_Å": 2.572, "its_metals": "Zn at 1.64 Å (2 O), Zn at 1.71 Å (4 O)", "Bader_charge_e": -0.42}], "trapped_electrons": {"of_the_highest_filled_level": "Zn with 2 O has 22% (and gains 0.68 e), Zn with 3 O has 15% (and gains 0.41 e), Zn with 2 O has 6% (and gains 0.29 e)", "closest_of_those_metals": "Zn–Zn at 2.50 Å, against 3.48 in the perfect film"}, "from_the_chosen_site_Å": 1.01, "film's_change": {"furthest_move": "O by 3.86 Å", "move_over_0.5_Å": "5 O and 4 Zn", "bonds_broken": "2 In–O and 6 Zn–O", "bonds_made": "1 In–O and 5 Zn–O"}, "atoms_within_3.5_Å_xyz": "H 0.00 0.00 0.00; Zn -0.18 -1.63 0.09; Zn 1.20 0.92 0.80; O -0.98 1.87 1.47; O 2.80 -0.02 -0.32; Zn -2.39 1.62 0.20; O 0.94 -2.61 -1.11; O 1.73 2.49 -0.25; O -1.89 -2.49 0.29; Zn 2.53 -1.91 -0.34; O -1.68 2.67 -1.35; Zn -1.30 0.92 3.06; Zn 1.11 -2.01 2.64; O 2.00 1.43 2.48", "H's_wavenumbers_cm⁻¹": [1575, 903, 556], "trapped_electrons'_Kohn–Sham_level_eV": {"r²SCAN": -0.44, "HSE06": -1.13, "DD-PBE0": -1.96, "HISS": -1.69, "HSE06, relaxed": -1.08}, "formation_energy_eV": {"r²SCAN": 4.67, "HSE06": 4.44, "DD-PBE0": 4.11, "HISS": 4.56, "HSE06, relaxed": 4.4}, "of_which_the_images'_correction_in_r²SCAN_eV": 0.11, "to_add_for_a_free_energy_eV": {"note": "Those two gases can't be in equilibrium together. In H₂, water sets a far lower potential for O, which wasn't calculated."}}], "level_(+1/−1)_from_the_conduction_edge_eV": {"r²SCAN": 1.0, "HSE06": 0.84, "DD-PBE0": 0.47, "HISS": 0.59, "HSE06, relaxed": 0.81}, "stable_charge_at_the_conduction_edge,_before_any_hop": {"r²SCAN": "+1", "HSE06": "+1", "DD-PBE0": "+1", "HISS": "+1", "HSE06, relaxed": "+1"}, "those_methods_agree_on_it": true, "notes": ["At charge +1, the film doesn't go back once the defect is undone, but in r²SCAN stays 0.29 eV over where it began.", "At charge 0, in r²SCAN and HSE06, the highest filled level lies over the conduction edge or within 0.6 eV of it, so in a larger cell the band may take its electrons.", "At charge −1, a start whose charge was trapped further off, and so doesn't count as this defect's, lay 0.2 eV lower in the search.", "At charge −1, the film doesn't go back once the defect is undone, but in r²SCAN stays 0.15 eV over where it began."], "note_on_the_runs": "A run of rough relaxations has up to four, with the time of all and the steps of the longest.", "run_times": ["rough r²SCAN relaxations of a search, in our DFT code, 28 runs (156 atoms): 28 to 686 s each on 8 vCPUs (AMD EPYC, Intel Xeon).", "relaxations with a learned potential, and not DFT, 2 runs (156 atoms): 4 to 5 s each on one shared H100.", "rough r²SCAN relaxations of a search, in our DFT code, 31 runs (156 atoms): 172 to 3,639 s each on 4 vCPUs (AMD EPYC, Intel Xeon).", "r²SCAN relaxation and single point, in our DFT code, 6 runs (156 atoms): 205 to 445 s each on 8 vCPUs (AMD EPYC, Intel Xeon).", "single points in HSE06, DD-PBE0, HISS, with the search for lower states, in our DFT code, 2 runs (156 atoms): 35 to 41 s each on one H200.", "HSE06 relaxation and single point, in our DFT code, 2 runs (156 atoms): 18 to 19 s each on one H200.", "r²SCAN force constants by finite differences, in our DFT code, 3 runs (156 atoms): 211 to 339 s each on 8 vCPUs (AMD EPYC, Intel Xeon).", "single points in HSE06, DD-PBE0, HISS, with the search for lower states, in our DFT code, 2 runs (156 atoms): 48 to 95 s each on one H100.", "HSE06 relaxation and single point, in our DFT code, 2 runs (156 atoms): 40 s each on one H100.", "the molecule O₂ in each method, in our DFT code (2 atoms): 50 s on one H200.", "the molecule H₂ in each method, in our DFT code (2 atoms): 51 s on one H200.", "single points in r²SCAN, HSE06, DD-PBE0, HISS, with the search for lower states, in our DFT code (156 atoms): 108 s on one H200.", "single points in HSE06, with the search for lower states, in our DFT code (156 atoms): 43 s on one H200."]}